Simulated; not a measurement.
{"formula": "CaMgAu2Al", "space_group": "I-4m2", "property": "orbital make-up of the electronic states", "method": {"name": "r²SCAN, with Löwdin's projections of the states", "program": "our DFT code", "known_error": "In our tests on 61 crystals, our DFT code and VASP agreed within 0.05 eV on a centre and 1 point on a share nine times in ten, but another choice of orbitals often changes a share by 10 to 60% of itself, and typically moves a centre by 0.1 eV, or by 0.3 for an early metal's d and 0.7 for a metal's p."}, "notes": ["Our DFT code projects the states on free atoms' orbitals, made orthogonal by Löwdin's method, and our own script averages over energy, so counts and shares are approximate.", "A shell's centre is the mean energy of the middle 80% of its filled states, over all its element's atoms, and its marks are the means around their 10% and 90% points. Its count includes its share of the bonds, so a formally empty shell has one too.", "Energies are from the Fermi level, and states are counted down to −12 eV, or −17 for Al 3p. A shell may have gaps between its marks, so its centre is a mean and needn't be a level. Weight in a distant band can pull a mark far out, and the centre too.", "Densities of states are of both spins, and are converged to about 5%, except beside narrow peaks and in dips. Those at the Fermi level are averaged over about 0.1 eV, so beside a steep edge they take in its tail.", "The empty d shell of Ca is projected on for the shares, and not for the counts.", "The d shell of Ca is wide enough to take in part of the neighbours' states, so its weight at the Fermi level can be too high.", "These states are calculated without spin–orbit coupling, which would split Au 5d."], "caution": "Some of these results are doubtful; see the notes after them.", "values": {"filled_shells": {"Au 5d": {"electrons_per_atom": 9.7, "centre_eV": -5.27, "lower_mark_eV": -6.1, "upper_mark_eV": -4.3}, "Al 3p": {"electrons_per_atom": 2.8, "centre_eV": -3.19, "lower_mark_eV": -6.4, "upper_mark_eV": -0.4}}, "states_at_the_fermi_level_per_eV_per_atom": 0.49, "mean_states_per_eV_per_atom_in_ranges_from_the_fermi_level": {"−1.5 to 0 eV": 0.37, "−0.3 to 0 eV": 0.43, "0 to 0.3 eV": 0.5, "0 to 1.5 eV": 0.45}, "shares_at_the_fermi_level_percent": {"Al 3p": 28, "Ca 3d": 24, "Au 5d": 7, "the rest": 42}, "states_at_the_fermi_level_per_eV_per_atom_of_its_element": {"Ca 3d": 0.58, "Au 5d": 0.082, "Al 3p": 0.68}}, "structure": {"cell": {"a": 4.22, "c": 11.882}, "sites": [["Ca", "2a", 0, 0, 0], ["Mg", "2c", 0, 0.5, 0.25], ["Au", "4e", 0, 0, 0.3838], ["Al", "2d", 0, 0.5, 0.75]], "relaxed_in": "r²SCAN", "starting_structure": "a calculated one from the Alexandria database"}, "ground_state": {"method": "r²SCAN", "program": "our DFT code", "energy_above_hull_meV_per_atom": 34, "magnetic_order": "none"}, "notes_on_the_results": {"notes": ["Within 1.5 eV of the Fermi level the density of states, per eV and atom and averaged over about 0.1 eV, is highest (0.51) at +0.30 eV. Within 1.5 eV of the Fermi level it is lowest (0.26) at the upper end of that range.", "The rest of the states lies in shells that aren't named, such as most elements' outer s, or in no orbital, as between the atoms. At the Fermi level it is so large that the named shells are a poor description. Most metals' empty p shells aren't projected on, so their neighbours' counts and shares take in part of that weight."]}, "run_times": {"this_property": ["Our DFT code, r²SCAN single point with density of states, 2 runs (5 atoms, 9×9×9 k-mesh, 17×17×17 k-mesh for the density of states): 15 to 16 s each on 16 vCPUs (AMD EPYC).", "Of these, the runs added for the analysis of the shells (methods run: r²SCAN) used 4.0 vCPU-minutes.", "Of these, the runs added for the analysis of the Fermi level (methods run: r²SCAN) used 4.3 vCPU-minutes.", "A calculation may also rest on runs that weren't added for it."]}}